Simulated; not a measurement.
{"formula": "LaTeF", "space_group": "P6_3/mmc", "property": "electric field gradients and quadrupole couplings", "method": {"name": "r²SCAN", "program": "dft", "known_error": "In our tests on 74 crystals, 83 quadrupole couplings of various elements lay typically 10% from the measured ones, and within 25% four times in five, though small ones can be far off."}, "notes": ["The gradients are for atoms at rest. Vzz is the tensor's principal value of largest size. A coupling is the size of eQVzz/h, for the isotope's tabulated quadrupole moment Q (Stone, IAEA, INDC(NDS)-0833, 2021).", "Spin–orbit coupling is left out, which can move the gradients at and beside Te. In our tests it moved some heavy elements' by next to nothing, and Bi's in Bi₂Se₃ by over half.", "The remaining notes are on the crystal's structure and ground state.", "The gap in r²SCAN is typically 20 to 30% too narrow, by our tests.", "With spin–orbit coupling a gap in r²SCAN is usually too narrow, so it needn't be nearer the real one than the gap without."], "structure": {"cell": {"a": 4.312, "c": 9.073}, "sites": [["La", "2c", "1/3", "2/3", 0.25], ["Te", "2a", 0, 0, 0], ["F", "2d", "1/3", "2/3", 0.75]], "relaxed_in": "r²SCAN", "starting_structure": "a calculated one, made by putting other elements into a structure from the Materials Project or the Crystallography Open Database and relaxing it with the learned potential PET-OMat"}, "values": {"sites": {"La": {"Vzz_1e21_V_per_m2": 10.0, "asymmetry": 0.0, "Vzz_axis": "along c", "isotope": "139La", "quadrupole_coupling_size_MHz": 50.0, "highest_NQR_line_MHz": 10.7}, "Te": {"Vzz_1e21_V_per_m2": 9.0, "asymmetry": 0.0}, "F": {"Vzz_1e21_V_per_m2": -5.57, "asymmetry": 0.0}}}, "ground_state": {"method": "r²SCAN", "program": "dft", "energy_above_hull_meV_per_atom": 9, "magnetic_order": "none"}, "notes_on_the_results": {"notes": ["The remaining notes are on the crystal's structure and ground state.", "The crystal lies 9 meV per atom above another structure of this formula, one from OQMD in space group P-6m2."]}, "run_times": {"this_property": ["r²SCAN single point with electric field gradients (6 atoms, 324 k-points): 7 s on 4 vCPUs (AMD EPYC)."]}}